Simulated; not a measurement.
{"material": "amorphous SiO₂/largely crystalline HfO₂ with an oxide layer of 75% Zr and 25% Ce", "family": "dipole layers between amorphous silica and largely crystalline hafnia", "design": {"dopant": "Ce", "codopant": "Zr", "share": 75}, "added_cations_1e14_per_cm2": {"Ce": 1.81, "Zr": 5.44}, "method": "Learned potentials made this structure. NEP89 quenched the two films, and PET-MAD relaxed them, and then, with every mass set to 25 u, melted the middle of the stack at 5000 K, held it at 3200 K for 4.5 ps, cooled it to 1400 K in 9 ps and then to 100 K, and relaxed it. r²SCAN at 500 eV (PAW, Γ point, dipole correction) then relaxed it for up to 12 steps, towards 0.12 eV/Å. Atoms tagged 0 stayed where the potentials put them, and those tagged 2 moved as one body. The undoped stacks' and crystalline oxides' values were calculated beforehand in the DFT code, with the same PAW files. A threshold shift is the vacuum step of a blank, which is the same stack with a layer of HfO₂, less this stack's.", "check_against_measurements": "This method missed its check: for six elements, differences between mean shifts were 0.32 V off, where 0.25 was allowed and predicting no change gives 0.44. That supports a large change's direction, and not its size. The other quantities are unchecked. No measured shift was compared for Ce. No measured shift was compared for Zr.", "limits": "There is no silicon channel, gate metal or fixed charge, and the layer was put at the interface by hand. The potentials have no explicit long-range electrostatics. PET-MAD's energies favour large dipoles more than r²SCAN's do, so it probably exaggerates differences between layers. The slab's free faces can set its gap. The melt's height is fixed by an assumed volume for each oxide, which the added thickness mostly repeats.", "note": "This is one small glass. Its step scatters from glass to glass by 0.6 to 1.2 V, depending on the layer, so only the mean of many is a prediction. A state's shares are as the DFT code divides it among the atoms, and another division would give other shares.", "zero_of_the_shifts": "The blank only adds HfO₂ to HfO₂, which should shift nothing, yet its vacuum step lies 0.26 ± 0.05 V from that of the stack with no layer, for an unknown cause. So the zero of these shifts is unsure by about that much, and those from the blank were mostly more negative than the measured ones.", "threshold_shift_of_all_cells_V": {"mean": -0.289, "standard_error": 0.06, "cells": 124, "mean_from_the_stack_with_no_layer": -0.02}, "r2SCAN": {"vacuum_step_hafnia_less_silica_eV": -2.328, "slab_gap_eV": 1.276, "highest_filled_state_shares": {"Si": 0.03, "O": 0.95, "Hf": 0.0, "Zr": 0.01, "Ce": 0.02}, "lowest_empty_state_shares": {"Si": 0.0, "O": 0.03, "Hf": 0.0, "Zr": 0.0, "Ce": 0.96}, "threshold_shift_V": 0.801, "largest_force_left_eV_per_angstrom": 0.065, "dopants": {"Ce": {"effective_coordination_number": 5.64, "oxygen_bond_angstrom": 2.298, "share_of_its_oxygens_on_Si": 0.64, "share_of_its_oxygens_on_Hf": 0.29}, "Zr": {"effective_coordination_number": 5.03, "oxygen_bond_angstrom": 2.082, "share_of_its_oxygens_on_Si": 0.43, "share_of_its_oxygens_on_Hf": 0.53}}, "Si_O_Si_bridges": 39, "oxygens_on_one_Si": 18, "O_O_bonds": 0}, "structure_from_the_learned_potentials": {"cell_angstrom": [10.5, 10.5, 29.0], "elements": "Si Si O O Si O Si O Si Si O O O O O O Si O O Si O O Si O O O O O Si O O O O Si O O Si Si O O Si O Si Si O O Si Si O O O O O O Si O O O O O O O Si O O Si O Si Si O O Si O O O Hf Hf O Hf Hf O Hf Hf O O O O O O Hf O O O O O O O O O Hf Hf O O O Hf Hf O O O Hf O O O O Hf O Hf O O Hf Hf O Hf Hf Hf Hf O O O O O Hf O Hf O O O O O Hf O O O Hf Zr O O O O O O Ce O O Zr Zr O Ce Zr Zr O O O O Zr O O O", "tags": "101011110001111000100001101100000001100111100011101010011100011000010001112212221112122122111221222121121112122221211122121121211122221121211122111111111111111111111111", "positions_angstrom": [[4.243, 4.633, 14.532], [3.743, 7.962, 6.071], [0.633, 3.427, 12.775], [6.683, 7.696, 7.966], [9.98, 3.786, 11.687], [1.185, 7.606, 9.481], [7.107, 9.905, 11.521], [2.712, 5.591, 9.094], [7.82, 4.75, 7.124], [2.595, 2.684, 7.4], [5.491, 1.182, 6.237], [0.544, 2.913, 16.234], [6.713, 4.747, 12.179], [6.149, 0.355, 12.487], [6.292, 9.751, 10.118], [7.615, 5.301, 8.642], [2.109, 6.927, 8.38], [10.08, 1.79, 8.236], [6.372, 6.691, 10.416], [6.416, 6.373, 8.85], [4.412, 10.348, 8.199], [3.906, 3.559, 7.719], [4.159, 0.345, 6.663], [8.461, 0.218, 11.205], [7.409, 8.576, 12.412], [9.396, 4.462, 6.96], [5.347, 2.672, 12.273], [4.401, 0.947, 10.552], [6.806, 7.455, 6.354], [1.114, 6.364, 7.248], [6.284, 1.548, 8.734], [2.072, 2.208, 8.836], [2.573, 7.153, 5.219], [4.028, 4.717, 8.84], [5.128, 5.672, 8.187], [0.002, 3.679, 10.118], [10.142, 8.146, 9.479], [6.64, 1.864, 7.168], [7.368, 5.939, 6.098], [4.221, 4.922, 12.915], [10.156, 10.218, 14.095], [8.051, 6.7, 14.263], [10.079, 0.076, 11.144], [9.496, 8.738, 6.426], [3.752, 9.564, 5.771], [1.523, 3.654, 6.727], [4.737, 1.16, 12.114], [0.544, 2.285, 9.451], [4.605, 4.241, 10.307], [0.493, 5.216, 5.031], [9.398, 5.256, 11.943], [6.892, 3.44, 6.891], [5.457, 3.59, 14.946], [9.544, 8.254, 7.987], [1.056, 6.641, 5.656], [9.114, 7.438, 10.462], [10.411, 9.664, 9.893], [0.425, 1.386, 10.778], [3.296, 7.754, 7.635], [2.926, 1.389, 6.51], [8.011, 1.134, 6.771], [0.134, 10.053, 12.552], [5.208, 4.268, 11.818], [10.473, 7.84, 5.474], [5.292, 7.533, 5.738], [9.605, 1.288, 6.742], [10.063, 10.273, 6.361], [5.362, 0.373, 9.389], [0.107, 3.94, 6.023], [7.954, 8.522, 5.884], [10.096, 2.412, 5.634], [8.714, 5.644, 15.306], [3.331, 2.069, 16.851], [8.626, 9.681, 19.533], [1.913, 4.185, 22.152], [8.633, 0.684, 23.534], [1.918, 9.191, 18.607], [4.631, 7.69, 21.959], [3.386, 0.686, 23.544], [6.047, 2.436, 22.433], [7.861, 5.38, 16.667], [1.136, 7.446, 14.938], [1.506, 6.013, 18.261], [9.884, 4.188, 21.948], [0.354, 2.513, 20.286], [9.882, 0.687, 21.952], [4.682, 2.44, 23.91], [5.927, 9.412, 20.274], [4.632, 0.69, 21.956], [0.8, 5.936, 22.434], [5.588, 4.069, 18.111], [7.493, 2.276, 16.038], [9.311, 1.545, 18.121], [9.881, 7.688, 21.949], [1.912, 7.688, 22.154], [5.836, 0.666, 18.139], [9.93, 2.439, 23.908], [7.49, 9.437, 23.958], [7.49, 5.932, 23.963], [7.038, 9.386, 18.217], [6.047, 9.436, 22.436], [2.819, 7.269, 19.18], [5.78, 2.453, 20.381], [2.239, 2.437, 23.969], [9.464, 7.744, 19.805], [10.08, 0.658, 19.711], [2.785, 4.459, 18.671], [2.24, 9.437, 23.968], [0.555, 9.371, 20.317], [3.384, 7.686, 23.546], [7.162, 0.686, 22.142], [4.632, 4.194, 21.958], [1.912, 0.686, 22.156], [3.361, 2.178, 19.54], [0.799, 2.436, 22.437], [8.223, 3.827, 18.721], [9.092, 3.087, 16.942], [5.536, 5.92, 20.082], [9.931, 9.433, 23.908], [8.636, 7.683, 23.535], [9.773, 4.314, 19.925], [7.489, 2.434, 23.957], [4.734, 0.74, 19.835], [4.61, 7.843, 19.804], [0.798, 9.436, 22.437], [4.477, 3.942, 19.744], [7.162, 4.186, 22.143], [3.493, 0.849, 13.036], [4.506, 5.993, 15.355], [3.435, 9.635, 19.843], [7.159, 7.684, 22.15], [3.384, 4.186, 23.545], [9.931, 5.934, 23.905], [8.635, 4.184, 23.533], [0.531, 5.962, 20.246], [2.798, 8.572, 14.616], [4.682, 5.937, 23.92], [8.465, 5.869, 20.15], [2.239, 5.937, 23.965], [7.119, 5.534, 18.558], [7.796, 7.503, 18.579], [0.256, 4.339, 18.165], [4.684, 9.439, 23.914], [6.045, 5.934, 22.441], [5.481, 2.246, 16.593], [2.819, 3.944, 14.9], [5.728, 8.569, 14.997], [1.245, 0.625, 18.484], [2.2, 6.762, 16.548], [9.995, 8.664, 14.646], [5.335, 8.041, 17.921], [2.99, 0.414, 15.086], [5.07, 0.85, 15.313], [3.03, 9.448, 16.999], [7.874, 6.512, 11.772], [7.634, 8.809, 14.64], [7.877, 9.384, 16.506], [7.426, 2.567, 13.684], [4.194, 7.838, 15.989], [1.82, 2.606, 17.979], [8.597, 0.236, 14.139], [8.744, 2.751, 12.153], [8.975, 4.091, 14.755], [0.823, 0.444, 14.921], [0.898, 4.26, 14.508], [10.26, 5.968, 15.739], [1.36, 6.045, 13.698], [0.311, 7.779, 18.288]]}, "structure_after_r2SCAN": {"cell_angstrom": [10.5, 10.5, 29.0], "elements": "Si Si O O Si O Si O Si Si O O O O O O Si O O Si O O Si O O O O O Si O O O O Si O O Si Si O O Si O Si Si O O Si Si O O O O O O Si O O O O O O O Si O O Si O Si Si O O Si O O O Hf Hf O Hf Hf O Hf Hf O O O O O O Hf O O O O O O O O O Hf Hf O O O Hf Hf O O O Hf O O O O Hf O Hf O O Hf Hf O Hf Hf Hf Hf O O O O O Hf O Hf O O O O O Hf O O O Hf Zr O O O O O O Ce O O Zr Zr O Ce Zr Zr O O O O Zr O O O", "tags": "101011110001111000100001101100000001100111100011101010011100011000010001112212221112122122111221222121121112122221211122121121211122221121211122111111111111111111111111", "positions_angstrom": [[4.216, 4.891, 14.45], [3.743, 7.962, 6.071], [0.662, 3.573, 12.682], [6.683, 7.696, 7.966], [9.983, 3.886, 11.606], [1.186, 7.613, 9.483], [7.096, 10.02, 11.469], [2.712, 5.591, 9.097], [7.82, 4.75, 7.124], [2.595, 2.684, 7.4], [5.491, 1.182, 6.237], [0.499, 3.19, 16.128], [6.734, 4.772, 12.185], [6.156, 0.506, 12.43], [6.235, 9.773, 10.121], [7.615, 5.301, 8.642], [2.109, 6.927, 8.38], [10.08, 1.79, 8.236], [6.36, 6.7, 10.42], [6.416, 6.373, 8.85], [4.412, 10.348, 8.199], [3.906, 3.559, 7.719], [4.159, 0.345, 6.663], [8.448, 0.302, 11.095], [7.382, 8.703, 12.368], [9.396, 4.462, 6.96], [5.265, 2.787, 12.329], [4.402, 1.065, 10.508], [6.806, 7.455, 6.354], [1.114, 6.364, 7.248], [6.284, 1.548, 8.734], [2.072, 2.208, 8.836], [2.573, 7.153, 5.219], [4.028, 4.717, 8.84], [5.128, 5.672, 8.187], [-0.003, 3.75, 10.042], [10.162, 8.192, 9.467], [6.64, 1.864, 7.168], [7.368, 5.939, 6.098], [4.233, 5.142, 12.828], [10.075, 10.404, 14.029], [7.969, 6.88, 14.16], [10.066, 0.145, 11.08], [9.496, 8.738, 6.426], [3.752, 9.564, 5.771], [1.523, 3.654, 6.727], [4.713, 1.267, 12.069], [0.543, 2.333, 9.423], [4.623, 4.252, 10.297], [0.493, 5.216, 5.031], [9.394, 5.352, 11.897], [6.892, 3.44, 6.891], [5.436, 3.88, 14.886], [9.544, 8.254, 7.987], [1.056, 6.641, 5.656], [9.107, 7.551, 10.481], [10.456, 9.715, 9.863], [0.409, 1.466, 10.771], [3.296, 7.754, 7.635], [2.926, 1.389, 6.51], [8.011, 1.134, 6.771], [0.079, 10.126, 12.511], [5.206, 4.366, 11.799], [10.473, 7.84, 5.474], [5.292, 7.533, 5.738], [9.605, 1.288, 6.742], [10.063, 10.273, 6.361], [5.339, 0.405, 9.375], [0.107, 3.94, 6.023], [7.954, 8.522, 5.884], [10.096, 2.412, 5.634], [8.691, 5.836, 15.166], [3.279, 2.348, 16.74], [8.559, 9.984, 19.391], [1.823, 4.512, 22.011], [8.543, 1.011, 23.393], [1.843, 9.502, 18.467], [4.542, 8.017, 21.818], [3.296, 1.014, 23.403], [5.957, 2.763, 22.292], [7.915, 5.57, 16.573], [1.106, 7.694, 14.751], [1.429, 6.322, 18.125], [9.794, 4.516, 21.807], [0.296, 2.835, 20.146], [9.793, 1.014, 21.811], [4.592, 2.767, 23.769], [5.851, 9.727, 20.137], [4.542, 1.017, 21.815], [0.71, 6.264, 22.293], [5.517, 4.387, 17.984], [7.449, 2.54, 15.923], [9.239, 1.868, 18.013], [9.791, 8.015, 21.808], [1.822, 8.015, 22.013], [5.764, 0.961, 18.011], [9.84, 2.766, 23.767], [7.4, 9.764, 23.817], [7.4, 6.259, 23.822], [6.969, 9.685, 18.089], [5.957, 9.764, 22.295], [2.75, 7.58, 19.032], [5.703, 2.77, 20.241], [2.15, 2.764, 23.828], [9.4, 8.062, 19.657], [10.014, 0.978, 19.569], [2.704, 4.767, 18.536], [2.151, 9.764, 23.827], [0.48, 9.682, 20.176], [3.295, 8.014, 23.405], [7.072, 1.013, 22.001], [4.542, 4.521, 21.817], [1.822, 1.014, 22.015], [3.298, 2.494, 19.408], [0.71, 2.763, 22.296], [8.141, 4.11, 18.642], [9.033, 3.408, 16.828], [5.478, 6.234, 19.961], [9.842, 9.76, 23.767], [8.546, 8.01, 23.394], [9.709, 4.628, 19.786], [7.399, 2.761, 23.816], [4.661, 1.056, 19.7], [4.527, 8.158, 19.671], [0.709, 9.763, 22.296], [4.404, 4.26, 19.603], [7.072, 4.514, 22.002], [3.438, 0.915, 12.934], [4.443, 6.262, 15.261], [3.36, 9.948, 19.7], [7.069, 8.011, 22.009], [3.295, 4.513, 23.404], [9.841, 6.261, 23.764], [8.545, 4.511, 23.392], [0.468, 6.283, 20.109], [2.746, 8.85, 14.509], [4.592, 6.264, 23.779], [8.406, 6.191, 20.016], [2.149, 6.264, 23.824], [7.067, 5.831, 18.447], [7.747, 7.797, 18.404], [0.155, 4.676, 18.008], [4.594, 9.766, 23.773], [5.955, 6.261, 22.3], [5.427, 2.514, 16.486], [2.796, 4.182, 14.804], [5.656, 8.815, 14.9], [1.175, 0.933, 18.348], [2.114, 7.056, 16.403], [9.902, 8.864, 14.609], [5.27, 8.339, 17.801], [2.908, 0.675, 14.99], [5.032, 1.161, 15.17], [2.983, 9.744, 16.878], [7.869, 6.621, 11.752], [7.56, 9.015, 14.55], [7.797, 9.699, 16.38], [7.39, 2.72, 13.598], [4.122, 8.099, 15.894], [1.765, 2.917, 17.844], [8.523, 0.437, 14.018], [8.764, 2.851, 12.09], [8.936, 4.288, 14.624], [0.717, 0.671, 14.846], [0.886, 4.51, 14.367], [10.243, 6.194, 15.526], [1.401, 6.27, 13.55], [0.241, 8.086, 18.141]]}, "run_times": ["melt and quench of 2 cells with the learned potential PET-MAD, 64 runs (168 atoms): 2,177 to 7,781 s each on 4 vCPUs (AMD EPYC, Intel Xeon).", "r²SCAN relaxation, 128 runs (168 atoms): 385 to 3,536 s each on 16 vCPUs (AMD EPYC, Intel Xeon).", "HSE06 single point, 4 runs (168 atoms): 550 to 2,776 s each on 16 vCPUs (AMD EPYC, Intel Xeon)."]}